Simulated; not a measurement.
{"formula": "C30H40FeN2S6", "space_group": "P-1", "property": "magnetic ground state among collinear orders", "method": {"name": "r²SCAN+rVV10", "program": "dft", "known_error": "On insulators without a U in our tests, it told rightly whether a magnet has a net moment or is an antiferromagnet in 124 of 135, missed measured ordered moments by 0.4 μB on average, and gave an order to 9 of 22 that really have none. Its competing phases and elements may have used any of our builds. Put on one zero, their energies agreed within 0.13 meV per atom in nine of ten, but about one magnetic run in fifty ended in another state."}, "notes": ["The moments are spins alone, and a site's is that within a sphere whose radius is about 0.4 of its atom's shortest bond.", "A label such as C14 counts that element's sites, in the structure's order.", "Without a U, the gap in r²SCAN+rVV10 of a compound with moments on an open d shell can be several times too narrow."], "caution": "Some of these results are doubtful; see the notes after them.", "values": {"magnetic_order": "ferrimagnetic", "kind_of_order_is_decided_in_this_method": false, "net_moment_μB_per_formula_unit": 0.0, "site_moments_μB": {"Fe": 1.04, "C14": -0.03, "C15": -0.04, "S3": -0.05}, "list_of_orders": [{"order": "spins opposed in all of the Fe–Fe pairs at 9.05 Å, all at 9.63 Å and all at 10.46 Å", "energy_meV_per_magnetic_atom": -2.4}, {"order": "spins opposed in all of the Fe–Fe pairs at 9.05 Å, all at 9.63 Å and none at 10.46 Å", "energy_meV_per_magnetic_atom": -2.4}, {"order": "spins opposed in none of the Fe–Fe pairs at 9.05 Å, none at 9.63 Å and all at 10.46 Å", "energy_meV_per_magnetic_atom": -2.4}, {"order": "parallel spins on Fe", "energy_meV_per_magnetic_atom": 0}]}, "structure": {"cell": {"a": 9.047, "b": 9.634, "c": 10.457, "alpha": 76.23, "beta": 64.68, "gamma": 71.01}, "sites": [["N", "2i", 0.3847, 0.3987, 0.312], ["H", "2i", 0.0015, 0.2498, 0.1952], ["H", "2i", 0.0472, 0.2558, 0.6912], ["H", "2i", 0.0956, 0.3159, 0.0135], ["H", "2i", 0.1123, 0.323, 0.7972], ["H", "2i", 0.0788, 0.584, 0.2245], ["H", "2i", 0.1065, 0.5868, 0.8798], ["H", "2i", 0.1001, 0.5303, 0.5228], ["H", "2i", 0.0957, 0.8973, 0.3003], ["H", "2i", 0.1792, 0.8786, 0.6539], ["H", "2i", 0.2065, 0.5473, 0.6242], ["H", "2i", 0.2437, 0.6434, 0.451], ["H", "2i", 0.2153, 0.023, 0.1885], ["H", "2i", 0.2566, 0.0255, 0.6523], ["H", "2i", 0.3172, 0.8348, 0.2149], ["H", "2i", 0.3377, 0.3055, 0.5198], ["H", "2i", 0.3501, 0.1188, 0.7856], ["H", "2i", 0.3563, 0.1024, 0.9553], ["H", "2i", 0.3902, 0.8468, 0.6361], ["H", "2i", 0.4831, 0.4177, 0.4509], ["H", "2i", 0.5046, 0.9775, 0.8322], ["Fe", "1a", 0, 0, 0], ["C", "2i", -0.0035, 0.694, 0.2115], ["C", "2i", 0.0234, 0.6977, 0.9008], ["C", "2i", 0.0904, 0.7825, 0.0824], ["C", "2i", 0.1058, 0.7817, 0.9408], ["C", "2i", 0.1841, 0.8797, 0.0775], ["C", "2i", 0.2092, 0.8778, 0.8472], ["C", "2i", 0.2194, 0.5407, 0.5171], ["C", "2i", 0.2034, 0.911, 0.2015], ["C", "2i", 0.26, 0.9091, 0.6898], ["C", "2i", 0.2584, 0.9389, 0.931], ["C", "2i", 0.3119, 0.3115, 0.2851], ["C", "2i", 0.3632, 0.409, 0.4567], ["C", "2i", 0.3721, 0.0401, 0.8739], ["C", "2i", 0.4642, 0.4645, 0.0681], ["C", "2i", 0.473, 0.4847, 0.1942], ["S", "2i", 0.2023, 0.1946, 0.4002], ["S", "2i", 0.349, 0.3356, 0.1044], ["S", "2i", 0.4252, 0.4042, 0.7936]], "relaxed_in": "r²SCAN+rVV10", "starting_structure": "a measured one from the Crystallography Open Database"}, "ground_state": {"method": "r²SCAN+rVV10", "program": "dft", "energy_above_hull_meV_per_atom": 134}, "notes_on_the_results": {"notes": ["By their coarse meshes of k-points, the list's energies can be several meV off.", "The magnetic order is undecided, since the lowest states are too close to rank with confidence. The values are for one of them. The sites' moments are cancelled by an opposed spin that is spread over the other atoms and between them.", "No state is clearly lower than this one, of those found from 13 collinear starts. The list's distances and energies, per Fe, are from rougher runs with fewer k-points, on the structure relaxed from parallel spins. With the full k-points, and relaxed only where that promised a gain, the best other state lies 0.3 meV per Fe lower. That is so slight that the state that parallel spins led to is shown by convention. The list leaves out further states, from +90 up."]}}